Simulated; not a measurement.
{"formula": "AgPS3", "space_group": "P4_2/mnm", "property": "relaxed structure and formation energy", "method": {"name": "r²SCAN+rVV10", "program": "dft", "known_error": "On compounds with a large volume per atom in our tests, it missed measured formation enthalpies by 0.06 eV per atom and volumes by 1.7% on average. Its competing phases and elements may have used any of our builds. Put on one zero, their energies agreed within 0.13 meV per atom in nine of ten, but about one magnetic run in fifty ended in another state."}, "notes": ["A learned potential took the relaxation's first steps, and DFT finished it. No distortion of lower symmetry was looked for, except any that an order of spins or orbitals brings, so the crystal may be unstable against one.", "The hull is built from a list of measured and predicted phases of these elements, in the same method. Most of those were relaxed by a learned potential and then loosely by DFT, which in a few left the potential's cell as it was.", "In our tests the cohesive energies of 22 transition metals missed by 0.4 eV per atom on average, and a compound carries its elements' errors in proportion.", "A label such as S1 counts that element's sites, in the structure's order.", "The formation energy is relative to fcc Ag, black P (measured enthalpies usually start from red P or else from white P, which lies higher) and orthorhombic S₈.", "r²SCAN+rVV10 puts Cu's and Ag's filled d levels too high, so such a compound's gap is typically 0.6 to 1.1 eV too narrow, and can close."], "values": {"formation_energy_eV_per_atom": -0.216, "energy_above_hull_meV_per_atom": 21, "cohesive_energy_eV_per_atom": 3.41, "band_gap_eV": 1.69, "gap_is_direct": false, "least_direct_gap_eV": 1.9, "density_g_per_cm3": 3.35, "volume_Å3_per_atom": 23.29, "magnetic_order": "none", "dimensions_of_bonding": 3, "is_polar": false, "nearest_neighbours_Å": {"P–S": 2.01, "Ag–S": 2.53}, "neighbours": {"Ag": "4 S at 2.53 Å [AgS₄ tetrahedron, angles 97 to 116°]", "P": "4 S (2 at 2.01 and 2 at 2.12 Å)", "S1": "2 P at 2.12 Å (85° apart)", "S2": "1 P at 2.01 Å and 2 Ag at 2.53 Å"}, "shortest_distances_of_other_pairs_Å": {"Ag–Ag": 3.78}, "lowest_mixture_of_other_formulas": [{"formula": "Ag4P2S7", "space_group": "C2/c", "share_of_atoms": 0.65, "formation_energy_eV_per_atom": -0.251, "structure_is_from": "the Materials Project"}, {"formula": "P4S10", "space_group": "P-1", "share_of_atoms": 0.35, "formation_energy_eV_per_atom": -0.209, "structure_is_from": "the Materials Project"}], "energy_above_that_mixture_meV_per_atom": 20}, "measured": ["Measured on AgPS3 (C2/m): volume 21.13 Å³/atom (diffraction)."], "structure": {"cell": {"a": 5.345, "c": 16.301}, "sites": [["Ag", "4d", 0, 0.5, 0.25], ["P", "4e", 0, 0, 0.0878], ["S", "4f", 0.2074, 0.2074, 0], ["S", "8j", 0.2678, 0.2678, 0.3526]], "relaxed_in": "r²SCAN+rVV10", "before_relaxation": {"source": "a guess, made by putting other elements into another crystal's structure, and relaxing or resizing it with learned potentials", "space_group": "P4_2/mnm", "cell": {"a": 5.678, "c": 16.062}, "sites": [["Ag", "4d", 0, 0.5, 0.25], ["P", "4e", 0, 0, 0.0902], ["S", "4f", 0.1946, 0.1946, 0], ["S", "8j", 0.2847, 0.2847, 0.3465]]}}, "notes_on_the_results": {"notes": ["Through its 4 S, Ag shares corners with 4 Ag (Ag–S–Ag 97°) and 4 P. Through its 4 S, P shares an edge with 1 P, and corners with 4 Ag.", "The crystal lies 21 meV per atom above another structure of this formula, a measured one (COD 2105351) in space group C2/m. That structure has a formation energy of −0.237 eV per atom and 21.0 Å³ per atom, and is listed with 10 atoms in its primitive cell. On its own mesh of k-points, that structure's gap is 1.6 eV in r²SCAN+rVV10.", "No moments survive from a start with parallel spins.", "The band gap is indirect, from a point near k = (0.42, 0.42, 0) to Γ. The least direct gap lies at a point near k = (0.38, 0.37, 0). Here k is in the reciprocal axes of the conventional cell."]}, "run_times": {"relaxation_and_ground_state": ["The learned potential PET-MAD, first guess at the structure, which DFT may not use (20 atoms): 14 s on 4 vCPUs (AMD EPYC).", "r²SCAN+rVV10 single point (20 atoms, 16 k-points, spin-polarised): 15 s on 4 vCPUs (AMD EPYC).", "r²SCAN+rVV10 single point (20 atoms, 100 k-points): 8 s on 16 vCPUs (AMD EPYC).", "r²SCAN+rVV10 relaxation (20 atoms, 16 k-points, 7 steps): 23 s on 4 vCPUs (AMD EPYC).", "r²SCAN+rVV10 single point with band energies, 2 runs (20 atoms, 18 k-points): 6 s (bands at 14 k-points) and 9 s (bands at 25 k-points) on 16 vCPUs (AMD EPYC).", "Together these used 9.6 vCPU-minutes."]}}